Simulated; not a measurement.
{"formula": "PbNb3S6", "space_group": "P6_3/mcm", "property": "vacancy", "of": {"defect": "S vacancy", "charge": 0}, "method": {"name": "r²SCAN supercell, relaxed in a fixed cell", "program": "dft", "known_error": "In 25 pure metals the vacancy's energy was 0.3 eV from the measured one on average and up to 1.1 eV off; no alloy or metallic compound was checked, and of magnetic compounds only two oxides, whose O vacancies were 0.3 and 0.9 eV too high."}, "notes": ["It is in a supercell of 60 atoms that repeats every 10.1 Å.", "In the compound the chemical potential of S is at most its element's, and wherever it is lower, the vacancy costs less by as much.", "The values leave out spin–orbit coupling."], "caution": "Some of these results are doubtful; see the notes after them.", "values": {"formation_energy_with_its_atom_put_in_its_element_eV": 3.57, "the_same_with_no_atom_moved_eV": 3.72, "element_as": "orthorhombic S₈ (space group Fddd)", "change_of_net_moment_muB": null}, "structure": {"cell": {"a": 5.842, "c": 14.881}, "sites": [["Pb", "2b", 0, 0, 0], ["Nb", "2a", 0, 0, 0.25], ["Nb", "4c", "1/3", "2/3", 0.25], ["S", "12k", 0.3359, 0, 0.1462]], "relaxed_in": "r²SCAN", "starting_structure": "a calculated one from the Materials Project"}, "ground_state": {"method": "r²SCAN", "program": "dft", "energy_above_hull_meV_per_atom": 0, "magnetic_order": "none"}, "notes_on_the_results": {"notes": ["Relaxing moves the nearest atoms: 3 Nb by 0.04 Å outwards on average; 1 Pb by 0.10 Å outwards.", "A learned potential (PET-OMat) gave DFT its first guess. It also pushed the atoms around this vacancy to look for other minima, and the lowest that it reached in that way led DFT to a higher form. Also relaxed: the same site from a pushed guess, at the same energy (its largest move is Pb's 1.25 Å and its shortest new contact is Nb–Pb at 3.12 Å).", "It came out with a moment of 1.2 μB, which isn't settled, since r²SCAN gives false moments to some non-magnetic metals."]}, "run_times": {"this_property": ["The learned potential PET-OMat, relaxations of a supercell with a vacancy (59 atoms, 1 defect position): 25 s on 16 vCPUs (AMD EPYC).", "r²SCAN relaxation in a fixed cell, 4 runs (18 k-points): from 58 s (59 atoms, 5 steps) to 2.8 min (59 atoms, spin-polarised, 5 steps) on 16 vCPUs (Intel Xeon), summing to 6.5 min.", "r²SCAN single point, 8 runs: from 16 s (20 atoms, 432 k-points) to 11 min (59 atoms, 144 k-points, spin-polarised) on 16 vCPUs (Intel Xeon), summing to 23 min.", "r²SCAN single point (20 atoms, 54 k-points): 15 s on 4 vCPUs (Intel Xeon).", "Together these used 7.9 vCPU-hours.", "Its runs, timed or not, include those on the perfect crystal, but not any shared ones behind its element's energy."]}}